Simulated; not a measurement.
{"formula": "Sr2Cu2S3", "space_group": "C2/m", "property": "refractive index and optical absorption", "method": {"name": "r²SCAN by independent particles, moved to HSE06's gap, without excitons, local fields, phonons or spin–orbit coupling", "program": "dft", "known_error": "In our tests on 54 crystals with direct gaps over 1.2 eV, it missed the refractive index measured below the gap by 3% on average, while Abbe numbers were about a quarter too high, and absorption near the edge was often only half the measured."}, "notes": ["The onsets share the error of HSE06's gap. In our tests on 80 compounds of Cu or Ag, HSE06 missed the measured gap by 0.35 eV on average, and was usually too narrow.", "The remaining notes are on the crystal's structure and ground state.", "r²SCAN puts Cu's and Ag's filled d levels too high, so such a compound's gap is typically 0.6 to 1.1 eV too narrow, and can close."], "structure": {"cell": {"a": 13.394, "b": 4.05, "c": 6.019, "beta": 105.86}, "sites": [["Sr", "4i", 0.3439, 0, 0.7997], ["Cu", "4i", 0.0948, 0, 0.7292], ["S", "2a", 0, 0, 0], ["S", "4i", 0.3328, 0, 0.3038]], "relaxed_in": "r²SCAN", "starting_structure": "a calculated one from the Alexandria database"}, "values": {"refractive_index_at_long_wavelengths": 2.38, "electronic_permittivity": 5.66, "refractive_index_at_589_nm": 2.59, "refractive_index_at_589_nm_by_polarisation": {"at 45° from c": 2.45, "at 30° from a": 2.61, "along b": 2.7}, "birefringence_at_long_wavelengths": 0.178, "birefringence_at_589_nm": 0.248, "abbe_number": null, "onset_of_direct_absorption_at_1_per_μm_eV": 2.38, "onset_above_band_gap_eV": 0.53, "onset_of_direct_absorption_at_10_per_μm_eV": 3.0, "direct_absorption_at_589_nm_per_μm": 0, "efficiency_of_an_ideal_solar_cell_0.5_μm_thick_by_direct_absorption_percent": 10.7}, "ground_state": {"method": "r²SCAN", "program": "dft", "energy_above_hull_meV_per_atom": 64, "magnetic_order": "none"}, "notes_on_the_results": {"notes": ["Every transition is moved up by 0.77 eV, which makes the least direct gap 2.29 eV, as in HSE06. The band gap in HSE06 is 1.85 eV, and without phonons nothing is absorbed between the two.", "The transition across r²SCAN's least direct gap, at Γ, is weak: its Kane energy 2|p|²/m is 0.54 eV, as a mean over polarisations. The first transition at that point whose mean Kane energy is 1 eV or more lies 0.06 eV higher.", "Some polarisation reaches 1 per μm at 2.34 eV, and at 2.86 eV all of them do, a spread of 0.52 eV. The first polarisation lies at 14° from a and the last at 27° from c, 87° apart.", "Up to 9 eV, the mean ε₂, smoothed, has peaks of 6.5 at 4.5 eV and 6.2 at 7.8 eV.", "The mean index rises by 0.2242 from 656 to 486 nm, for an Abbe number of 7.1, which doesn't count, since the crystal absorbs at or near those wavelengths.", "Sunlight (AM1.5G) offers 18.4 mA/cm² above the band gap of 1.85 eV, of which a film 500 nm thick on a mirror, with no reflection at its front, absorbs 7.6 by direct transitions. With only the radiative loss of a perfect absorber with that gap, a film's efficiency would be 10.7%. With so indirect a gap a real film also absorbs with a phonon's help, as silicon does, and could be far more efficient."]}, "run_times": {"this_property": ["HSE06 single point with band energies (7 atoms, 135 k-points, bands at 8 k-points): 28 s on 16 vCPUs (AMD EPYC).", "r²SCAN single point with independent-particle optics, 2 runs (7 atoms, 120 k-points): 12 s (1 k-point for the optics, 23 empty bands) and 4.1 min (40 empty bands) on 4 vCPUs (AMD EPYC).", "Together these used 25 vCPU-minutes."]}}